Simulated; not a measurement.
{"formula": "Ga3Ge", "space_group": "P4/mmm", "property": "orbital make-up of the electronic states", "method": {"name": "r²SCAN, with Löwdin's projections of the states", "program": "our DFT code", "known_error": "In our tests on 61 crystals, our DFT code and VASP agreed within 0.05 eV on a centre and 1 point on a share nine times in ten, but another choice of orbitals often changes a share by 10 to 60% of itself, and typically moves a centre by 0.1 eV, or by 0.3 for an early metal's d and 0.7 for a metal's p."}, "notes": ["Our DFT code projects the states on free atoms' orbitals, made orthogonal by Löwdin's method, and our own script averages over energy, so counts and shares are approximate.", "A shell's centre is the mean energy of the middle 80% of its filled states, over all its element's atoms, and its marks are the means around their 10% and 90% points. Its count includes its share of the bonds, so a formally empty shell has one too.", "Energies are from the Fermi level, and states are counted down to −17 eV. A shell may have gaps between its marks, so its centre is a mean and needn't be a level. Weight in a distant band can pull a mark far out, and the centre too.", "Densities of states are of both spins, and are converged to about 5%, except beside narrow peaks and in dips. Those at the Fermi level are averaged over about 0.1 eV, so beside a steep edge they take in its tail.", "The rest of the states lies in shells that aren't named, such as most elements' outer s, or in no orbital, as between the atoms."], "values": {"filled_shells": {"Ga 4s": {"electrons_per_atom": 1.2, "centre_eV": -5.23, "lower_mark_eV": -10.0, "upper_mark_eV": -1.1}, "Ga 4p": {"electrons_per_atom": 1.8, "centre_eV": -4.52, "lower_mark_eV": -10.1, "upper_mark_eV": -0.7}, "Ge 4s": {"electrons_per_atom": 1.6, "centre_eV": -7.47, "lower_mark_eV": -11.6, "upper_mark_eV": -2.1}, "Ge 4p": {"electrons_per_atom": 2.3, "centre_eV": -3.81, "lower_mark_eV": -9.1, "upper_mark_eV": -0.6}}, "states_at_the_fermi_level_per_eV_per_atom": 0.39, "mean_states_per_eV_per_atom_in_ranges_from_the_fermi_level": {"−1.5 to 0 eV": 0.4, "−0.3 to 0 eV": 0.39, "0 to 0.3 eV": 0.4, "0 to 1.5 eV": 0.41}, "shares_at_the_fermi_level_percent": {"Ga 4p": 47, "Ge 4p": 26, "Ga 4s": 21, "Ge 4s": 4, "the rest": 3}, "states_at_the_fermi_level_per_eV_per_atom_of_its_element": {"Ga 4s": 0.11, "Ga 4p": 0.24, "Ge 4s": 0.063, "Ge 4p": 0.4}}, "structure": {"cell": {"a": 5.132, "c": 2.782}, "sites": [["Ga", "1a", 0, 0, 0], ["Ga", "2e", 0, 0.5, 0.5], ["Ge", "1c", 0.5, 0.5, 0]], "relaxed_in": "r²SCAN", "starting_structure": "a calculated one from the Alexandria database"}, "ground_state": {"method": "r²SCAN", "program": "our DFT code", "energy_above_hull_meV_per_atom": 251, "magnetic_order": "none"}, "notes_on_the_results": {"notes": ["Within 1.5 eV of the Fermi level the density of states, per eV and atom and averaged over about 0.1 eV, is highest (0.43) at +0.45 eV. Within 1.5 eV of the Fermi level it is lowest (0.37) at −1.25 eV.", "The remaining notes are on the crystal's structure and ground state.", "The crystal's relaxation began in space group Pmm2 with 4 atoms in the primitive cell, and ended within 0.03 Å of the higher symmetry of space group P4/mmm."]}, "run_times": {"this_property": ["Our DFT code, r²SCAN single point with density of states (4 atoms, 637 k-points, 4,056-point k-mesh for the density of states): 34 s on 4 vCPUs (AMD EPYC)."]}}